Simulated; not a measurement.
{"formula": "UCl4F", "space_group": "I4/m", "property": "Bader charges", "method": {"name": "r²SCAN+rVV10, with Bader's analysis of the density", "program": "our DFT code", "known_error": "In our tests on over 100 crystals, our DFT code's and VASP's mean charges of an element differed by 0.01 e in the median, and by about 0.3 e at most, in perchlorates, where our DFT code's match a calculation with all the electrons."}, "notes": ["A Bader charge is not an oxidation state: in a salt it's usually smaller, and in an alloy it also counts how the atoms share the space.", "Our own script averages the atoms' charges, and gives any maximum of the density on a bond between two like atoms of a non-metal or metalloid to those atoms.", "The values leave out spin–orbit coupling.", "The remaining notes are on the crystal's structure and ground state.", "A partly filled 5f shell has several states in r²SCAN, and a calculation can end in one that is up to 0.1 eV per atom above the lowest, with another gap and another ranking of the magnetic orders. In our tests against measurement, r²SCAN bound uranium's fluorides and chlorides too strongly, by 0.06 to 0.24 eV per atom, and most at its highest valences.", "The ground state's moments on uranium are the spins alone, without the orbital moments that spin–orbit coupling brings. The real moments on uranium, and their order, may be quite different, or they may vanish.", "r²SCAN puts the filled 5f levels of uranium too high and the empty ones too low, so the real gap may be much wider than r²SCAN's, as it was by 1.5 to 2 eV in our tests of three dioxides.", "With spin–orbit coupling a gap in r²SCAN+rVV10 is usually too narrow, so it needn't be nearer the real one than the gap without.", "r²SCAN+rVV10 can choose the wrong magnetic order, or give one to a crystal that really has none."], "structure": {"cell": {"a": 8.57, "c": 4.469}, "sites": [["U", "2a", 0, 0, 0], ["Cl", "8h", 0.0776, 0.278, 0], ["F", "2b", 0, 0, 0.5]], "relaxed_in": "r²SCAN+rVV10", "starting_structure": "a calculated one from the Alexandria database"}, "values": {"mean_charges_e": {"U": 2.64, "Cl": -0.48, "F": -0.72}, "mean_basin_volumes_Å3": {"U": 17.1, "Cl": 32.7, "F": 16.1}}, "ground_state": {"method": "r²SCAN+rVV10", "program": "our DFT code", "energy_above_hull_meV_per_atom": 3, "magnetic_order": "antiferromagnetic"}, "run_times": {"this_property": ["Our DFT code, r²SCAN+rVV10 single point with Bader charges (12 atoms, 180 k-points, spin-polarised): 40 s on 16 vCPUs (AMD EPYC)."]}}